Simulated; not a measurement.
{"formula": "C15H12N2OS", "space_group": "P-1", "property": "orbital make-up of the electronic states", "method": {"name": "r²SCAN+rVV10, with Löwdin's projections of the states", "program": "our DFT code", "known_error": "In our tests on 61 crystals, our DFT code and VASP agreed within 0.05 eV on a centre and 1 point on a share nine times in ten, but another choice of orbitals often changes a share by 10 to 60% of itself, and typically moves a centre by 0.1 eV, or by 0.3 for an early metal's d and 0.7 for a metal's p."}, "notes": ["Our DFT code projects the states on free atoms' orbitals, made orthogonal by Löwdin's method, and our own script averages over energy, so counts and shares are approximate.", "A shell's centre is the mean energy of the middle 80% of its filled states, over all its element's atoms, and its marks are the means around their 10% and 90% points. Its count includes its share of the bonds, so a formally empty shell has one too.", "Energies are from the valence-band top, and states are counted down to −12 eV. A shell may have gaps between its marks, so its centre is a mean and needn't be a level. Weight in a distant band can pull a mark far out, and the centre too.", "The shares of the highest filled and the lowest empty state are means over any states that are degenerate with them. Those within 0.3 eV can differ, since a flatter band nearby can outweigh that state.", "The rest of the states lies in shells that aren't named, such as most elements' outer s, or in no orbital, as between the atoms.", "The remaining notes are on the crystal's structure and ground state.", "In a crystal of molecules, the gap in r²SCAN+rVV10 was typically 35 to 45% narrower than by G₀W₀ in our tests."], "caution": "Some of these results are doubtful; see the notes after them.", "structure": {"cell": {"a": 6.382, "b": 9.5, "c": 10.118, "alpha": 85.35, "beta": 87.76, "gamma": 78.94}, "sites": [["C", "2i", 0.06, 0.3266, 0.0744], ["C", "2i", 0.1074, 0.2438, 0.9662], ["C", "2i", 0.0796, 0.16, 0.556], ["C", "2i", 0.0763, 0.9674, 0.725], ["C", "2i", 0.1422, 0.9837, 0.2519], ["C", "2i", 0.1388, 0.7923, 0.4204], ["C", "2i", 0.1523, 0.599, 0.5925], ["C", "2i", 0.1749, 0.4294, 0.2766], ["C", "2i", 0.1898, 0.2372, 0.4539], ["C", "2i", 0.1869, 0.0382, 0.6291], ["C", "2i", 0.2231, 0.3453, 0.1556], ["C", "2i", 0.2509, 0.864, 0.3242], ["C", "2i", 0.3178, 0.1802, 0.9375], ["C", "2i", 0.4337, 0.2842, 0.1242], ["C", "2i", 0.4815, 0.2021, 0.0156], ["H", "2i", 0.0191, 0.7712, 0.0968], ["H", "2i", 0.0715, 0.5331, 0.2531], ["H", "2i", 0.1035, 0.6222, 0.9038], ["H", "2i", 0.1582, 0.8729, 0.7821], ["H", "2i", 0.2277, 0.0412, 0.1777], ["H", "2i", 0.3231, 0.4453, 0.3178], ["H", "2i", 0.3526, 0.1138, 0.8544], ["H", "2i", 0.355, -0.0007, 0.6078], ["H", "2i", 0.4012, 0.6382, 0.4749], ["H", "2i", 0.4207, 0.826, 0.3095], ["H", "2i", 0.3543, 0.8467, 0.007], ["H", "2i", 0.4415, 0.6991, 0.8124], ["O", "2i", 0.3807, 0.2067, 0.4276], ["N", "2i", 0.0622, 0.3542, 0.3822], ["N", "2i", 0.2425, 0.6738, 0.4948], ["S", "2i", 0.3005, 0.4567, 0.6758]], "relaxed_in": "r²SCAN+rVV10", "starting_structure": "a measured one from the Crystallography Open Database"}, "values": {"filled_shells": {"C 2p": {"electrons_per_atom": 2.7, "centre_eV": -5.02, "lower_mark_eV": -9.7, "upper_mark_eV": -1.2}, "H 1s": {"electrons_per_atom": 0.7, "centre_eV": -5.89, "lower_mark_eV": -9.9, "upper_mark_eV": -3.1}, "O 2p": {"electrons_per_atom": 4.6, "centre_eV": -3.47, "lower_mark_eV": -6.8, "upper_mark_eV": -1.1}, "N 2p": {"electrons_per_atom": 3.4, "centre_eV": -6.42, "lower_mark_eV": -11.1, "upper_mark_eV": -1.1}, "S 3p": {"electrons_per_atom": 4.4, "centre_eV": -1.36, "lower_mark_eV": -4.9, "upper_mark_eV": -0.1}}, "shares_within_0.3_eV_of_the_valence_band_top_percent": {"S 3p": 60, "C 2p": 27, "N 2p": 9, "O 2p": 2, "the rest": 2}, "shares_within_0.3_eV_of_the_conduction_band_bottom_percent": {"C 2p": 73, "O 2p": 13, "N 2p": 6, "S 3p": 3, "H 1s": 1, "the rest": 4}, "shares_of_the_highest_filled_state_percent": {"S 3p": 63, "C 2p": 27, "N 2p": 7, "O 2p": 1, "the rest": 2}, "shares_of_the_lowest_empty_state_percent": {"C 2p": 75, "O 2p": 13, "N 2p": 5, "S 3p": 2, "the rest": 4}}, "ground_state": {"method": "r²SCAN+rVV10", "program": "our DFT code", "energy_above_hull_meV_per_atom": 175, "magnetic_order": "none"}, "notes_on_the_results": {"notes": ["What a shell has below the lowest energy that is counted, as in the 2s bands of N, O and F, is left out, so its count can be short. That limit may run through a band here, so the marks and centres of N 2p may depend on it.", "The remaining notes are on the crystal's structure and ground state.", "Its volume ends 6% smaller than in the measured structure from which it began. The calculation leaves out thermal and zero-point expansion."]}, "run_times": {"this_property": ["Our DFT code, r²SCAN+rVV10 single point with density of states (62 atoms, 36 k-points, 324-point k-mesh for the density of states): 1.7 min on 16 vCPUs (AMD EPYC)."]}}